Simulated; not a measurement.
{"material": "amorphous B₈₀N₁₅H₅ at 2.485 g/cm³", "family": "covalent amorphous films", "design": {"base": "B", "second": "H", "second_percent": 5, "third": "N", "third_percent": 15, "fourth": null, "fourth_percent": 0, "packing": 92}, "nominal_atomic_percent": {"B": 80.0, "H": 5.0, "N": 15.0}, "method": "One cell of this glass, which learned potentials quenched from the melt and DFT then relaxed. One cell's values scatter about the glass's. Springs hindered gas molecules from forming while it was hot, and where there is Si they also hinder any O from bonding to C or H. The density is an input. So fast a quench leaves far more dangling bonds than a real film has, and the composition may really crystallise or unmix. VASP then calculated the cells in r²SCAN+rVV10 at one k-point, without spin. A cell counts as relaxed if no force is over 0.15 eV/Å. A learned potential proposes how the ions follow a strain or a field, and directions in which it slides are pinned. That can leave one cell's modulus a fifth too high. The moduli are Voigt's averages, an upper bound. Neighbours are counted within 0.4 Å of the sum of their covalent radii but not across four-membered rings, and their means are over the atoms other than hydrogen. The mean bond length averages each kind of bond's median, and leaves out bonds to hydrogen. The formation energy is from the elements' crystals and molecules, whose runs had their own cutoff and k-meshes, with no correction. The electrons' responses are plain r²SCAN's. The spectrum is of independent electrons on a finer mesh, with the empty bands raised by HSE06's shift. The index is at 633 nm, from ε∞ in a finite field, with that spectrum's dispersion. A defect's absorption can pull a cell's index below √ε∞.", "check_against_measurements": {"summary": "Against measurements on deposited films, at their measured densities, this method's mean error, and its root-mean-square error in a change, were: Young's modulus 15% high and 31% (9 cases, and 4 with no value); index 31% high and 76% (10 cases, and 7 with no value); dielectric constant κ 4% low and 23% (13 cases, and 1 with no value). Over amorphous materials of all sorts, they were 1% high and 2% for 50 bond lengths, and 1% high and 13% for 53 coordination numbers. The index did no better than predicting no change. No formation energy or thermal conductivity was compared.", "properties": {"Young's modulus": {"bar": "missed, with an error in a change of 31%, against a bar of 22% and 143% for predicting no change", "least_change_taken_as_resolved": "37%"}, "dielectric constant κ": {"bar": "missed, with an error in a change of 23%, against a bar of 15% and 40% for predicting no change", "least_change_taken_as_resolved": "27%"}, "mean bond length": {"bar": "missed, with an error in a change of 2.7% among films, against a bar of 2% and 22% for predicting no change", "least_change_taken_as_resolved": "4%"}, "mean coordination number": {"bar": "missed, with an error in a change of 13% (15% among films), against a bar of 10% and 69% for predicting no change", "least_change_taken_as_resolved": "17%"}}, "failed": {"refractive index": "an error in a change of 76%, against a bar of 3.5% and 18% for predicting no change"}}, "atoms_in_the_cell": {"B": 83, "H": 5, "N": 16}, "density_g_per_cm3": 2.485, "youngs_modulus_gpa": 324.506, "mean_coordination": 4.97, "mean_bond_length_angstrom": 1.709, "formation_energy_ev_per_atom": -0.076, "pressure_gpa": 6.764, "bulk_modulus_gpa": 210.872, "shear_modulus_gpa": 130.479, "failures": [], "structure_from_the_learned_potential": {"cubic_cell_side_angstrom": 9.096, "positions_angstrom": {"B": [[1.61, 5.717, 8.395], [0.391, 6.839, 7.794], [4.645, 3.752, 2.577], [2.228, 6.803, 5.875], [9.02, 5.194, 7.881], [3.584, 2.966, 7.439], [0.745, 4.695, 0.431], [7.866, 6.504, 1.098], [0.314, 2.155, 8.425], [8.853, 4.056, 6.632], [4.251, 6.114, 8.217], [5.716, 4.547, 0.452], [4.697, 0.728, 5.692], [8.078, 5.023, 0.256], [8.965, 0.615, 3.016], [1.532, 3.39, 8.645], [5.449, 7.66, 1.026], [4.807, 5.203, 5.342], [6.399, 6.088, 7.501], [1.684, 8.917, 5.513], [3.589, 4.388, 6.342], [5.058, 3.904, 7.21], [4.516, 8.084, 5.436], [3.348, 4.765, 4.585], [3.044, 7.73, 9.065], [3.472, 2.47, 4.438], [4.892, 0.646, 8.524], [3.877, 5.908, 1.589], [3.878, 1.28, 7.105], [6.388, 7.818, 7.792], [0.688, 6.257, 5.009], [1.302, 8.922, 3.764], [5.563, 1.272, 7.036], [6.156, 8.796, 6.241], [0.042, 4.678, 4.916], [0.575, 3.853, 2.138], [3.661, 7.42, 6.989], [6.529, 7.868, 2.681], [3.851, 6.553, 4.501], [7.201, 0.352, 0.25], [0.101, 1.842, 4.195], [2.217, 3.011, 2.973], [7.782, 2.773, 0.649], [8.237, 1.358, 5.572], [3.332, 2.233, 0.725], [0.045, 8.968, 5.861], [7.87, 6.461, 8.359], [7.562, 4.608, 5.729], [0.361, 7.038, 1.69], [0.039, 8.021, 3.106], [1.451, 7.153, 3.092], [2.245, 6.036, 4.308], [9.018, 5.419, 1.788], [0.818, 1.452, 5.778], [0.616, 0.649, 8.999], [0.619, 3.407, 3.793], [7.352, 3.024, 6.286], [3.083, 6.691, 2.891], [5.496, 7.191, 6.539], [8.413, 7.437, 4.695], [5.869, 1.881, 3.747], [4.168, 7.929, 3.495], [0.34, 3.01, 0.714], [2.067, 8.981, 0.212], [1.091, 3.0, 6.977], [7.653, 8.571, 3.581], [1.376, 7.248, 0.183], [0.674, 7.496, 6.243], [7.458, 1.146, 4.039], [3.181, 9.023, 6.26], [2.883, 5.796, 7.211], [2.535, 3.02, 6.053], [7.493, 8.928, 5.271], [8.817, 7.615, 0.14], [2.697, 8.487, 3.024], [8.735, 2.291, 6.898], [2.343, 0.589, 1.892], [1.758, 2.409, 4.633], [3.344, 8.987, 7.99], [8.425, 4.541, 3.226], [5.72, 1.971, 1.351], [6.312, 5.713, 5.778], [7.96, 5.805, 4.56]], "H": [[7.064, 3.438, 5.093], [4.984, 0.287, 2.353], [9.068, 1.082, 1.939], [6.51, 2.791, 8.023], [7.383, 3.987, 3.105]], "N": [[6.59, 6.904, 1.67], [4.691, 1.675, 4.564], [5.16, 8.387, 2.437], [7.037, 3.981, 0.482], [2.545, 1.987, 1.941], [6.117, 2.766, 7.074], [3.521, 3.702, 3.523], [4.166, 6.859, 0.453], [8.508, 9.009, 9.086], [5.375, 5.102, 8.193], [5.591, 2.712, 2.583], [7.013, 1.589, 0.874], [2.919, 3.051, 8.775], [4.701, 4.725, 1.518], [5.971, 8.602, 9.005], [4.628, 1.58, 0.582]]}}, "structure_relaxed_by_dft": {"cubic_cell_side_angstrom": 9.096, "positions_angstrom": {"B": [[1.632, 5.698, 8.373], [0.374, 6.806, 7.775], [4.647, 3.739, 2.601], [2.374, 6.982, 5.862], [9.016, 5.16, 7.88], [3.535, 2.923, 7.398], [0.755, 4.682, 0.488], [7.851, 6.522, 1.1], [0.371, 2.227, 8.378], [8.829, 4.031, 6.62], [4.286, 6.065, 8.271], [5.749, 4.541, 0.516], [4.683, 0.693, 5.682], [8.08, 5.021, 0.281], [8.914, 0.63, 2.991], [1.566, 3.477, 8.591], [5.428, 7.658, 1.036], [4.791, 5.269, 5.393], [6.423, 6.046, 7.497], [1.669, 8.927, 5.562], [3.679, 4.433, 6.385], [5.091, 3.858, 7.233], [4.491, 8.039, 5.451], [3.267, 4.754, 4.641], [3.032, 7.72, 0.013], [3.479, 2.481, 4.473], [4.9, 0.639, 8.522], [3.872, 5.899, 1.633], [3.9, 1.237, 7.158], [6.356, 7.818, 7.802], [0.612, 6.259, 4.95], [1.232, 8.945, 3.822], [5.593, 1.232, 7.044], [6.155, 8.801, 6.229], [0.026, 4.653, 4.914], [0.553, 3.921, 2.126], [3.715, 7.466, 7.041], [6.49, 7.843, 2.685], [3.79, 6.584, 4.499], [7.185, 0.356, 0.233], [0.109, 1.858, 4.154], [2.298, 2.917, 3.048], [7.794, 2.743, 0.728], [8.247, 1.358, 5.553], [3.351, 2.284, 0.706], [0.054, 8.912, 5.817], [7.86, 6.441, 8.379], [7.54, 4.599, 5.727], [0.328, 7.063, 1.692], [0.013, 8.031, 3.093], [1.425, 7.192, 3.093], [2.207, 6.066, 4.314], [9.002, 5.445, 1.805], [0.823, 1.434, 5.742], [0.599, 0.659, 8.919], [0.614, 3.435, 3.753], [7.364, 2.966, 6.272], [3.054, 6.7, 2.898], [5.518, 7.17, 6.525], [8.431, 7.482, 4.711], [5.857, 1.85, 3.747], [4.113, 7.961, 3.483], [0.378, 2.96, 0.728], [2.036, 8.973, 0.199], [1.153, 3.018, 6.843], [7.624, 8.558, 3.563], [1.364, 7.195, 0.199], [0.7, 7.45, 6.25], [7.446, 1.128, 4.014], [3.186, 8.973, 6.262], [2.964, 5.848, 7.23], [2.591, 3.217, 5.938], [7.491, 8.937, 5.261], [8.815, 7.64, 0.101], [2.651, 8.529, 3.04], [8.793, 2.278, 6.871], [2.395, 0.56, 1.818], [1.753, 2.425, 4.657], [3.362, 8.944, 7.998], [8.353, 4.576, 3.23], [5.707, 1.959, 1.342], [6.348, 5.761, 5.725], [7.933, 5.802, 4.534]], "H": [[7.011, 3.442, 5.124], [5.026, 0.302, 2.367], [9.046, 1.022, 1.889], [6.55, 2.766, 8.067], [7.372, 3.924, 3.08]], "N": [[6.558, 6.889, 1.664], [4.686, 1.655, 4.566], [5.135, 8.391, 2.435], [7.067, 3.959, 0.521], [2.562, 1.994, 1.914], [6.149, 2.731, 7.116], [3.55, 3.724, 3.567], [4.161, 6.845, 0.49], [8.479, 9.032, 8.995], [5.415, 5.061, 8.231], [5.557, 2.671, 2.578], [7.002, 1.565, 0.895], [2.935, 3.111, 8.762], [4.715, 4.718, 1.558], [5.944, 8.591, 9.021], [4.623, 1.583, 0.552]]}}, "run_times": ["melt and quenches on learned NEPs in LAMMPS, and an anneal on PET-MAD-S 1.6, 6 runs (102 to 106 atoms): 6,158 to 8,318 s each on 4 vCPUs (AMD EPYC).", "r²SCAN+rVV10 relaxation in VASP, 6 runs (102 to 106 atoms): 520 to 924 s each on 16 vCPUs (AMD EPYC, Intel Xeon).", "r²SCAN response to a field in VASP, with no result, 2 runs: 1,377 to 2,545 s each on 16 vCPUs (Intel Xeon).", "r²SCAN+rVV10 elastic constants in VASP, 5 runs (102 to 104 atoms): 440 to 1,551 s each on 16 vCPUs (AMD EPYC, Intel Xeon).", "HSE06 levels in VASP, 4 runs (102 to 104 atoms): 33 to 65 s each on 16 vCPUs (AMD EPYC, Intel Xeon).", "r²SCAN optical spectrum in VASP, 4 runs (102 to 104 atoms): 134 to 376 s each on 16 vCPUs (AMD EPYC, Intel Xeon).", "r²SCAN response to a field in VASP, 2 runs (102 to 104 atoms): 777 to 1,132 s each on 16 vCPUs (AMD EPYC).", "r²SCAN+rVV10 force constants in VASP, 2 runs (102 to 104 atoms): 578 to 610 s each on 16 vCPUs (AMD EPYC).", "r²SCAN+rVV10 elastic constants in VASP, with no result: 331 s on 16 vCPUs (Intel Xeon)."]}